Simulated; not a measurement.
{"formula": "Ba2YCu3O7", "space_group": "Pmmm", "property": "relaxed structure and ground state", "method": {"name": "SCAN", "program": "VASP 6.6.1", "in_general": "The crystal is relaxed with density functional theory in VASP, a plane-wave PAW code, using SCAN, a meta-GGA functional, with spin. DFT starts from a learned potential's guess (PET-MAD or PET-OMat) where that lies near the starting structure, and from the starting structure too where the guess goes far. A few collinear magnetic orders are tried wherever a moment survives, and the relaxation keeps the starting symmetry unless such an order lowers it. All this is at 0 K, for perfectly ordered crystals, without zero-point energy, spin–orbit coupling, a Hubbard U or long-range dispersion forces. VASP gives the energies, forces and stresses, and our own optimiser moves the atoms and the cell, with the stress corrected for the finite cutoff.", "caveats": ["The ground state's runs didn't search the filling of the open d or f shell, so a state of lower energy, perhaps with a gap, may have been missed."]}, "structure": {"cell": {"a": 3.82, "b": 3.86, "c": 11.616}, "sites": [["Ba", "2q", 0, 0, 0.3175], ["Y", "1a", 0, 0, 0], ["Cu", "1h", 0.5, 0.5, 0.5], ["Cu", "2t", 0.5, 0.5, 0.1458], ["O", "1d", 0.5, 0, 0.5], ["O", "2r", 0, 0.5, 0.1226], ["O", "2s", 0.5, 0, 0.1225], ["O", "2t", 0.5, 0.5, 0.3413]], "relaxed_in": "SCAN", "starting_structure": "a measured one from the Crystallography Open Database", "before_relaxation": {"space_group": "Pmmm", "cell": {"a": 3.814, "b": 3.881, "c": 11.639}, "sites": [["Ba", "2q", 0, 0, 0.3173], ["Y", "1a", 0, 0, 0], ["Cu", "1h", 0.5, 0.5, 0.5], ["Cu", "2t", 0.5, 0.5, 0.1455], ["O", "1d", 0.5, 0, 0.5], ["O", "2r", 0, 0.5, 0.1225], ["O", "2s", 0.5, 0, 0.123], ["O", "2t", 0.5, 0.5, 0.3412]]}}, "values": {"volume_Å3_per_atom": 13.17, "density_g_per_cm3": 6.46, "formation_energy_eV_per_atom": -2.088, "band_gap_eV": 0.0, "magnetic_order": "antiferromagnetic", "net_spin_moment_μB_per_formula_unit": 0.0, "largest_atomic_spin_moment_μB": 0.49}, "measured": ["Measured at an unlisted temperature: a = 3.814 Å, b = 3.881 Å and c = 11.639 Å (Capponi et al., Europhysics Letters (EPL), 1987; COD 1001455). The relaxed volume is 0.6% smaller. In the measured cell, the relaxed fractional coordinates put every atom within 0.01 Å of its measured place."], "notes_on_the_results": {"notes": ["Relaxed Ba₂YCu₃O₇: space group Pmmm, 13 atoms in the primitive cell, 13.17 Å³ per atom, 6.46 g/cm³", "Neighbours: Ba has 10 O at 2.73 to 2.98 Å. Y has 8 O (4 at 2.38 and 4 at 2.40 Å) [YO₈ cube]. Cu1 has 4 O (2 at 1.84 and 2 at 1.93 Å) [CuO₄ square]. Cu2 has 5 O (2 at 1.93, 2 at 1.95 and 1 at 2.27 Å) [CuO₅ square pyramid]. O1 has 2 Cu at 1.93 Å (180° apart) and 4 Ba at 2.85 Å. O2 and O3 have 2 Cu at 1.93 to 1.95 Å (164° apart), 2 Y at 2.38 to 2.40 Å and 2 Ba at 2.96 to 2.98 Å. O4 has 2 Cu at 1.84 and 2.27 Å (180° apart) and 4 Ba at 2.73 Å. The shortest Y–Cu distance is 3.20 Å, Ba–Cu 3.37 Å, Cu–Cu 3.39 Å, Ba–Y 3.69 Å, Ba–Ba 3.82 Å and Y–Y 3.82 Å.", "Formation energy: −2.088 eV per atom, from bcc Ba (space group Im-3m), hcp Y (space group P6_3/mmc, ferromagnetic in SCAN, unlike the real metal), fcc Cu (space group Fm-3m) and O₂ molecules.", "Magnetism: antiferromagnetic, with no net moment. Spins are opposed in all of the Cu2–Cu2 pairs at 3.39 Å and in all at 3.82 Å. The pairs that O bridges at over 140° are Cu–O–Cu at 3.82 Å (164°) and 3.86 Å (164°), all opposed. The moments within atomic spheres, whose radii are about 0.4 of each atom's shortest bond and so grow with it, are Cu1 ±0.03, Cu2 ±0.49 μB.", "This is the lowest state found from ten collinear starts. On the structure relaxed from parallel spins, rougher runs with fewer k-points give the states these energies in meV per magnetic atom, by the share of Cu2–Cu2 pairs that are opposed: this order (all at 3.40 Å, all at 3.80 Å, all at 3.87 Å and none at 8.22 Å), −65; none at 3.40 Å, all at 3.80 Å, all at 3.87 Å and all at 8.22 Å, −65; none at 3.40 Å, all at 3.80 Å, all at 3.87 Å and none at 8.22 Å, −62; all at 3.40 Å, none at 3.80 Å, all at 3.87 Å and none at 8.22 Å, −4.9; parallel on Cu2 with Cu1 opposed (0.2 μB on Cu), 0. With each relaxed and with the full k-points, this state lies 60 meV per magnetic atom below parallel spins. The list leaves out further states, from −3.2 up. The atoms that count as magnetic here are 2/3 of the Cu.", "Band gap (SCAN): none, so it is a metal. The density of states at the Fermi level, averaged over about 0.1 eV, is 0.21 per eV per atom."]}, "run_times": {"this_calculation": ["VASP, SCAN single point, 7 runs (13 atoms, light settings): from 5.5 min (100 k-points) to 14 min (96 k-points, spin-polarised) on 4 vCPUs, summing to 66 min.", "VASP, SCAN single point, 8 runs (spin-polarised): from 6.5 min to 42 min (both of those: 26 atoms, 48 k-points, light settings) on 16 vCPUs, summing to 2.1 h.", "The learned potential PET-OMat, finite-difference Hessian to precondition DFT's relaxation, 2 runs: 9 s (26 atoms) and 10 s (13 atoms) on 4 vCPUs (Intel Xeon).", "VASP, SCAN relaxation (13 atoms, 120 k-points, spin-polarised, 4 steps): 21 min on 16 vCPUs (AMD EPYC).", "VASP, SCAN relaxation (26 atoms, 64 k-points, spin-polarised, 4 steps): 33 min on 32 vCPUs (Intel Xeon).", "VASP, SCAN single point with band energies (26 atoms, 135 k-points, bands at 77 k-points, spin-polarised): 38 min on 32 vCPUs (Intel Xeon).", "Together these used 82 vCPU-hours."]}}